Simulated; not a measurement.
{"formula": "NiScTeO6", "space_group": "P4_2nm", "property": "piezoelectric response", "method": {"name": "r²SCAN+U (U = 2.4 eV on Ni), from the Berry phases and stresses of strained cells, the Born charges and the vibrations at Γ, at 0 K, with those charges from Berry phases, and with the electronic permittivity in HSE06, in its magnetic order and averaged over that order's domains", "program": "dft", "known_error": "In our tests of r²SCAN on three crystals like wurtzite, d₃₃ was 2 to 20% from the measured one, and a soft crystal's coefficients, or those whose electrons' and atoms' parts largely cancel, can be much further off; none of those tests was on a magnet."}, "notes": ["Perturbation theory here doesn't take r²SCAN with spin, so the electronic permittivity, on which k² and g rest in part, is HSE06's. In our tests HSE06's electronic permittivity was 5% below the measured one in MnO, and 7 to 25% below PBEsol+U's in four oxides.", "The coefficients are the independent ones of one structural domain, in Voigt's notation, with x along a and y in the plane of a and b. e is for a held strain, and d for a free crystal. Both change sign in the inverted crystal.", "The values leave out spin–orbit coupling.", "The remaining notes are on the crystal's structure and ground state.", "In our tests on oxides, the gap in r²SCAN with a U missed measured ones by 0.5 eV on average, and was about as often too wide as too narrow.", "r²SCAN+U can choose the wrong magnetic order, or give one to a crystal that really has none."], "caution": "The crystal's structure or ground state is in some doubt; see the notes after the results.", "structure": {"cell": {"a": 4.691, "c": 9.043}, "sites": [["Ni", "2a", 0, 0, 0], ["Sc", "2a", 0, 0, 0.3303], ["Te", "2a", 0, 0, 0.6648], ["O", "4c", 0.1815, 0.1815, 0.8337], ["O", "4c", 0.1949, 0.1949, 0.5119], ["O", "4c", 0.2046, 0.2046, 0.1621]], "relaxed_in": "r²SCAN+U (U = 2.4 eV on Ni)", "starting_structure": "a calculated one from the Alexandria database"}, "values": {"largest_longitudinal_e_C_per_m2": 0.73, "largest_longitudinal_d_pC_per_N": 5.1, "largest_shear_d_pC_per_N": 12.0, "size_of_hydrostatic_d_pC_per_N": 2.3, "largest_longitudinal_g_mV_m_per_N": 41.1, "largest_thickness_coupling_k2_percent": 1.9, "largest_shear_thickness_coupling_k2_percent": 6.9, "largest_clamped_film_e31f_C_per_m2": 1.0, "largest_harvesting_figure_GPa": 8.4, "e_C_per_m2": {"e15": -0.73, "e31": -0.51, "e33": 0.14}, "d_pC_per_N": {"d15": -12.0, "d31": -2.2, "d33": 2.0}, "elastic_constants_GPa": {"C11": 211, "C12": 141, "C13": 127, "C33": 342, "C44": 60.6, "C66": 145}}, "ground_state": {"method": "r²SCAN+U", "program": "dft", "energy_above_hull_meV_per_atom": 93, "magnetic_order": "antiferromagnetic"}, "notes_on_the_results": {"notes": ["The longitudinal e is largest in size along any direction 56° from c, at −0.73 C/m². Of that, −0.07 comes from the electrons with the atoms held, and −0.66 from the atoms' shifts.", "A plate's most nearly longitudinal thickness vibration has a coupling k² of up to 1.9%, with the plate's normal along (x, y, z) = (0.87, 0.00, 0.49). Along it, the static permittivity with the cell held is 13.2, and the stiffness against stretching is 232 GPa. A shear thickness vibration's k² is up to 6.9%, with the normal along any direction normal to c. Its motion is along (x, y, z) = (0.00, 0.00, 1.00) if the normal lies along x, with an e of 0.73 C/m² in size and a stiffness at zero field of 60.6 GPa. The static permittivity along that normal is 13.2.", "In a film that its substrate holds in the plane, the transverse coefficient e₃₁,f, which is the charge on its faces for a stretch in the plane, is up to 1.00 C/m² in size, with the film's normal along (x, y, z) = (0.89, 0.00, 0.45). With that normal, e₃₁,f is +1.00 C/m² for a stretch along (x, y, z) = (−0.45, 0.00, 0.89), against +0.14 for one across that. Of the +1.00, +0.01 comes from the electrons with the atoms held, and +0.99 from the atoms' shifts. The harvesting figure e₃₁,f²/ε is up to 8.4 GPa, with the normal along (x, y, z) = (0.89, 0.00, 0.45), where the film's relative permittivity is 13.6.", "In size, the largest longitudinal d is 5.1 pC/N, along any direction 57° from c. The largest voltage coefficient g of a plate with electrodes on its faces, which is d over the free crystal's permittivity, both along its normal, is 41.1 mV m/N, along any direction 57° from c. The largest shear coefficient of any cut is 12.0 pC/N in size, with the field along any direction normal to c, and the shear in a plane that contains the field. The hydrostatic coefficient, which is the polarisation that an equal pressure on all sides gives, is 2.3 pC/N in size. For a field along the polar axis, in whichever sense gives the larger result, the least of the three principal strain coefficients is −5.0 pC/N.", "A comparison in PBEsol, with a U of 6.2 eV on Ni, on the crystal relaxed again, gave no result. In PBEsol+U the crystal has no gap, so it screens a steady field completely. That relaxation, and any run in PBEsol with phonons or Berry phases, count in this record's times, but not in its values.", "The remaining notes are on the crystal's structure and ground state.", "In its magnetic order, a distortion strains the crystal by up to 0.9% and shifts atoms by up to 0.05 Å, which is averaged out in the structure that is given.", "The ground state's band edges weren't searched for again with spin–orbit coupling, so its gap with that may be too wide."]}, "run_times": {"this_property": ["r²SCAN+U finite-difference Γ-point phonons with their ground state (36 atoms, 96 k-points, spin-polarised): 59 min on 16 vCPUs (AMD EPYC).", "r²SCAN+U single point with Berry-phase polarisation, 64 runs (36 atoms, spin-polarised): from 62 s (128 k-points) to 4.3 min (250 k-points) on 16 vCPUs, summing to 2.3 h.", "HSE06 single point (36 atoms, 24 k-points, spin-polarised): 28 min on 16 vCPUs (AMD EPYC).", "HSE06 DFPT permittivity and Born charges with their ground state (36 atoms, 24 k-points, further k-points of its own for the field's response, spin-polarised): 14 min on 32 vCPUs (AMD EPYC).", "PBEsol+U single point, 2 runs (36 atoms, 24 k-points, spin-polarised): 28 to 30 s each on 4 vCPUs (AMD EPYC).", "PBEsol+U single point (36 atoms, 224 k-points, spin-polarised): 1.9 min on 16 vCPUs (AMD EPYC).", "PBEsol+U search for the lowest filling of the orbitals (36 atoms, 12 k-points, spin-polarised, light settings): 15 min on 4 vCPUs (Intel Xeon).", "PBEsol+U relaxation (36 atoms, 96 k-points, spin-polarised, 11 steps): 2.0 min on 16 vCPUs (AMD EPYC).", "PBEsol+U single point with band energies (36 atoms, 224 k-points, bands at 175 k-points, spin-polarised): 2.9 min on 16 vCPUs (AMD EPYC).", "Together these used 71 vCPU-hours."]}}